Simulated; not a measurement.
{"material": "amorphous SiO₂/largely crystalline HfO₂ with an oxide layer of Cs", "family": "dipole layers between amorphous silica and largely crystalline hafnia", "design": {"dopant": "Cs", "codopant": null, "share": 50}, "added_cations_1e14_per_cm2": {"Cs": 7.26}, "method": "Learned potentials made this structure. NEP89 quenched the two films, and PET-MAD relaxed them, and then, with every mass set to 25 u, melted the middle of the stack at 5000 K, held it at 3200 K for 4.5 ps, cooled it to 1400 K in 9 ps and then to 100 K, and relaxed it. r²SCAN at 500 eV (PAW, Γ point, dipole correction) then relaxed it for up to 12 steps, towards 0.12 eV/Å. Atoms tagged 0 stayed where the potentials put them, and those tagged 2 moved as one body. The undoped stacks' and crystalline oxides' values were calculated beforehand in the DFT code, with the same PAW files. A threshold shift is the vacuum step of a blank, which is the same stack with a layer of HfO₂, less this stack's.", "check_against_measurements": "This method missed its check: for six elements, differences between mean shifts were 0.32 V off, where 0.25 was allowed and predicting no change gives 0.44. That supports a large change's direction, and not its size. The other quantities are unchecked. No measured shift was compared for Cs.", "limits": "There is no silicon channel, gate metal or fixed charge, and the layer was put at the interface by hand. The potentials have no explicit long-range electrostatics. PET-MAD's energies favour large dipoles more than r²SCAN's do, so it probably exaggerates differences between layers. The slab's free faces can set its gap. The melt's height is fixed by an assumed volume for each oxide, which the added thickness mostly repeats.", "note": "This is one small glass. Its step scatters from glass to glass by 0.6 to 1.2 V, depending on the layer, so only the mean of many is a prediction. A state's shares are as the DFT code divides it among the atoms, and another division would give other shares.", "zero_of_the_shifts": "The blank only adds HfO₂ to HfO₂, which should shift nothing, yet its vacuum step lies 0.26 ± 0.05 V from that of the stack with no layer, for an unknown cause. So the zero of these shifts is unsure by about that much, and those from the blank were mostly more negative than the measured ones.", "threshold_shift_of_all_cells_V": {"mean": -2.41, "standard_error": 0.131, "cells": 118, "mean_from_the_stack_with_no_layer": -2.133}, "r2SCAN": {"vacuum_step_hafnia_less_silica_eV": 1.079, "slab_gap_eV": 2.844, "highest_filled_state_shares": {"O": 0.93, "Si": 0.0, "Hf": 0.03, "Cs": 0.03}, "lowest_empty_state_shares": {"O": 0.69, "Si": 0.26, "Hf": 0.0, "Cs": 0.05}, "threshold_shift_V": -2.92, "largest_force_left_eV_per_angstrom": 0.139, "dopants": {"Cs": {"effective_coordination_number": 4.78, "oxygen_bond_angstrom": 3.011, "share_of_its_oxygens_on_Si": 0.32, "share_of_its_oxygens_on_Hf": 0.68}}, "Si_O_Si_bridges": 47, "oxygens_on_one_Si": 2, "O_O_bonds": 0}, "structure_from_the_learned_potentials": {"cell_angstrom": [10.5, 10.5, 31.0], "elements": "O Si O Si O O Si Si O Si O Si O O O O Si O O O O Si Si O O O Si O O O O O Si O O O O Si O O O O Si O O Si Si Si O O O Si O O Si O O O O O O Si Si O O O O O Si Si Si Si O Hf O O Hf O O O Hf Hf O O O Hf O Hf O Hf O O Hf O O O O Hf O O O O O Hf Hf O O Hf Hf O O Hf Hf O Hf O O Hf O O O O O O O O Hf O Hf O Hf O O O O O O Hf O O O Hf Hf Hf Cs Cs Cs O Cs O Cs Cs O Cs Cs O", "tags": "001110000111110001010111100110010101011101101011111100110110000000000011112222222112121111212222121111112121222222222121111222211122121211112111111111111111", "positions_angstrom": [[10.264, 2.8, 5.661], [2.263, 7.018, 7.205], [4.168, 5.708, 12.965], [7.453, 0.362, 12.454], [4.282, 7.162, 10.887], [3.798, 2.827, 8.45], [10.419, 5.594, 7.7], [8.931, 3.667, 6.169], [3.517, 6.931, 6.202], [5.008, 6.972, 12.338], [4.96, 1.588, 10.306], [3.778, 2.662, 10.059], [8.043, 4.337, 11.881], [4.902, 9.612, 10.898], [2.628, 7.058, 8.786], [5.298, 7.05, 8.026], [6.586, 6.3, 8.618], [8.253, 9.859, 13.333], [7.691, 7.498, 8.683], [8.796, 6.572, 10.832], [1.378, 5.684, 7.022], [1.464, 2.672, 12.134], [4.707, 9.836, 12.494], [8.938, 2.511, 10.077], [0.846, 0.029, 11.378], [4.754, 1.205, 6.509], [3.985, 2.627, 6.846], [7.203, 0.216, 10.801], [1.41, 1.527, 13.269], [5.816, 10.239, 8.479], [1.142, 0.468, 6.291], [4.853, 8.342, 13.193], [9.658, 3.0, 8.731], [3.249, 10.404, 12.749], [2.437, 2.69, 6.297], [1.081, 9.408, 13.897], [10.167, 6.987, 8.477], [7.491, 5.72, 11.289], [4.166, 4.03, 10.875], [5.844, 0.371, 13.042], [7.506, 3.908, 5.383], [1.762, 8.328, 10.78], [5.767, 0.188, 10.044], [3.308, 9.922, 7.601], [10.452, 3.229, 11.982], [5.055, 7.336, 6.439], [0.715, 9.446, 10.198], [9.074, 7.526, 9.534], [6.494, 5.555, 10.04], [8.13, 1.882, 12.562], [9.682, 8.883, 10.141], [3.232, 4.858, 11.921], [1.452, 8.335, 6.697], [1.031, 9.946, 8.697], [2.734, 7.123, 10.36], [2.304, 2.315, 10.747], [5.306, 8.948, 6.215], [2.177, 5.787, 11.111], [6.585, 6.559, 12.356], [5.923, 6.235, 5.573], [10.247, 4.506, 8.883], [1.723, 9.815, 7.276], [6.281, 4.722, 6.144], [6.855, 5.044, 7.634], [4.933, 3.802, 6.216], [8.547, 2.899, 7.552], [9.44, 5.187, 6.479], [0.447, 2.175, 8.146], [0.943, 2.064, 6.576], [4.836, 10.209, 7.173], [1.615, 10.435, 12.856], [8.886, 2.958, 11.636], [2.581, 5.359, 19.786], [3.251, 1.172, 18.172], [0.706, 6.423, 25.554], [0.7, 8.865, 25.615], [9.455, 2.477, 25.192], [2.451, 6.472, 23.595], [4.201, 6.422, 25.552], [2.452, 1.225, 23.611], [2.451, 7.718, 25.184], [4.05, 4.1, 19.136], [0.477, 2.46, 21.191], [9.452, 9.197, 23.802], [3.839, 4.836, 17.386], [5.954, 2.477, 25.193], [9.434, 10.27, 20.124], [6.068, 6.247, 21.356], [6.04, 0.168, 19.967], [2.299, 6.345, 21.403], [5.949, 6.476, 23.594], [4.198, 5.664, 21.975], [0.705, 5.06, 24.077], [2.452, 3.943, 23.795], [7.703, 8.865, 25.617], [0.703, 3.622, 25.611], [7.649, 10.447, 22.04], [9.452, 7.721, 25.185], [9.411, 5.87, 19.422], [4.834, 2.348, 18.07], [7.738, 2.322, 21.078], [4.31, 2.608, 21.228], [4.268, 0.039, 21.93], [9.442, 6.135, 21.42], [4.202, 10.312, 24.093], [7.949, 7.568, 21.255], [9.455, 6.473, 23.598], [9.464, 7.448, 18.194], [7.704, 10.313, 24.095], [5.954, 3.948, 23.798], [7.704, 1.18, 25.57], [2.453, 2.475, 25.193], [0.702, 10.312, 24.094], [9.456, 3.943, 23.793], [7.706, 5.059, 24.074], [0.706, 1.178, 25.569], [4.201, 8.863, 25.613], [9.42, 1.29, 21.527], [4.204, 1.177, 25.568], [5.647, 8.036, 20.395], [2.734, 8.199, 20.635], [0.365, 7.608, 21.25], [0.767, 0.042, 21.993], [5.954, 9.201, 23.805], [7.706, 3.622, 25.608], [5.953, 1.229, 23.611], [5.952, 7.719, 25.184], [2.274, 1.289, 16.571], [7.545, 9.268, 20.32], [9.58, 6.726, 16.475], [4.202, 5.059, 24.076], [2.452, 9.198, 23.802], [7.699, 5.134, 21.956], [9.454, 1.224, 23.612], [2.4, 0.209, 19.947], [7.701, 6.425, 25.548], [7.871, 8.632, 18.406], [2.335, 1.746, 21.309], [0.688, 5.189, 21.988], [2.502, 2.644, 19.391], [4.202, 3.62, 25.609], [0.868, 9.277, 20.348], [5.941, 1.482, 21.528], [4.248, 9.447, 20.189], [4.184, 3.045, 15.1], [10.134, 0.601, 15.599], [2.322, 8.244, 16.23], [4.11, 9.77, 18.204], [9.623, 7.366, 13.646], [2.344, 3.867, 12.832], [6.391, 10.475, 16.478], [0.919, 4.349, 17.529], [5.745, 5.144, 19.736], [5.686, 6.877, 17.35], [7.771, 3.545, 18.586], [0.533, 8.621, 18.468]]}, "structure_after_r2SCAN": {"cell_angstrom": [10.5, 10.5, 31.0], "elements": "O Si O Si O O Si Si O Si O Si O O O O Si O O O O Si Si O O O Si O O O O O Si O O O O Si O O O O Si O O Si Si Si O O O Si O O Si O O O O O O Si Si O O O O O Si Si Si Si O Hf O O Hf O O O Hf Hf O O O Hf O Hf O Hf O O Hf O O O O Hf O O O O O Hf Hf O O Hf Hf O O Hf Hf O Hf O O Hf O O O O O O O O Hf O Hf O Hf O O O O O O Hf O O O Hf Hf Hf Cs Cs Cs O Cs O Cs Cs O Cs Cs O", "tags": "001110000111110001010111100110010101011101101011111100110110000000000011112222222112121111212222121111112121222222222121111222211122121211112111111111111111", "positions_angstrom": [[10.264, 2.8, 5.661], [2.263, 7.018, 7.205], [4.164, 5.727, 12.956], [7.52, 0.294, 12.352], [4.295, 7.158, 10.862], [3.798, 2.827, 8.45], [10.419, 5.594, 7.7], [8.931, 3.667, 6.169], [3.517, 6.931, 6.202], [5.02, 6.968, 12.314], [4.947, 1.577, 10.304], [3.774, 2.659, 10.069], [8.043, 4.3, 11.882], [4.95, 9.589, 10.876], [2.628, 7.058, 8.786], [5.298, 7.05, 8.026], [6.586, 6.3, 8.618], [8.301, 9.687, 13.102], [7.691, 7.498, 8.683], [8.802, 6.534, 10.807], [1.378, 5.684, 7.022], [1.479, 2.663, 12.164], [4.742, 9.838, 12.469], [8.957, 2.511, 10.076], [0.874, 0.024, 11.394], [4.754, 1.205, 6.509], [3.985, 2.627, 6.846], [7.239, 0.248, 10.705], [1.426, 1.522, 13.29], [5.816, 10.239, 8.479], [1.142, 0.468, 6.291], [4.863, 8.339, 13.161], [9.658, 3.0, 8.731], [3.299, 10.452, 12.679], [2.437, 2.69, 6.297], [1.212, 9.365, 13.904], [10.167, 6.987, 8.477], [7.503, 5.69, 11.289], [4.176, 4.023, 10.885], [5.929, 0.331, 12.974], [7.506, 3.908, 5.383], [1.764, 8.314, 10.771], [5.775, 0.196, 10.033], [3.308, 9.922, 7.601], [10.469, 3.225, 11.987], [5.055, 7.336, 6.439], [0.724, 9.45, 10.214], [9.076, 7.525, 9.54], [6.507, 5.541, 10.032], [8.177, 1.815, 12.537], [9.694, 8.878, 10.138], [3.236, 4.846, 11.934], [1.452, 8.335, 6.697], [1.031, 9.946, 8.697], [2.74, 7.113, 10.362], [2.305, 2.322, 10.755], [5.306, 8.948, 6.215], [2.191, 5.774, 11.104], [6.588, 6.526, 12.348], [5.923, 6.235, 5.573], [10.247, 4.506, 8.883], [1.723, 9.815, 7.276], [6.281, 4.722, 6.144], [6.855, 5.044, 7.634], [4.933, 3.802, 6.216], [8.547, 2.899, 7.552], [9.44, 5.187, 6.479], [0.447, 2.175, 8.146], [0.943, 2.064, 6.576], [4.836, 10.209, 7.173], [1.664, 10.443, 12.884], [8.912, 2.929, 11.645], [3.413, 4.892, 19.31], [4.194, 0.708, 17.731], [1.576, 5.915, 25.093], [1.57, 8.356, 25.154], [10.325, 1.968, 24.732], [3.321, 5.964, 23.134], [5.071, 5.913, 25.091], [3.322, 0.716, 23.15], [3.321, 7.21, 24.723], [4.913, 3.654, 18.674], [1.365, 1.933, 20.712], [10.322, 8.689, 23.341], [4.693, 4.416, 16.938], [6.824, 1.968, 24.732], [10.318, 9.788, 19.652], [6.935, 5.748, 20.9], [6.92, -0.335, 19.492], [3.171, 5.843, 20.95], [6.819, 5.968, 23.133], [5.068, 5.134, 21.498], [1.574, 4.551, 23.616], [3.322, 3.434, 23.335], [8.573, 8.356, 25.156], [1.573, 3.113, 25.151], [8.524, 9.933, 21.57], [10.322, 7.212, 24.724], [10.286, 5.322, 18.968], [5.75, 1.916, 17.608], [8.617, 1.81, 20.611], [5.199, 2.09, 20.766], [5.14, -0.466, 21.463], [10.31, 5.614, 20.973], [5.072, 9.803, 23.632], [8.835, 7.061, 20.768], [10.325, 5.964, 23.137], [10.38, 6.934, 17.796], [8.574, 9.804, 23.634], [6.824, 3.439, 23.337], [8.574, 0.671, 25.109], [3.323, 1.966, 24.732], [1.572, 9.803, 23.633], [10.326, 3.434, 23.333], [8.576, 4.55, 23.614], [1.576, 0.669, 25.109], [5.07, 8.355, 25.152], [10.3, 0.789, 21.074], [5.074, 0.669, 25.108], [6.528, 7.539, 19.932], [3.617, 7.712, 20.209], [1.223, 7.09, 20.737], [1.643, -0.473, 21.532], [6.824, 8.693, 23.345], [8.576, 3.113, 25.147], [6.823, 0.72, 23.15], [6.822, 7.211, 24.723], [3.206, 0.833, 16.139], [8.425, 8.768, 19.861], [10.538, 6.256, 16.067], [5.072, 4.55, 23.616], [3.321, 8.689, 23.341], [8.559, 4.633, 21.488], [10.323, 0.715, 23.151], [3.291, -0.282, 19.47], [8.571, 5.916, 25.087], [8.795, 8.133, 17.937], [3.23, 1.231, 20.868], [1.562, 4.687, 21.526], [3.4, 2.161, 18.931], [5.072, 3.112, 25.148], [1.779, 8.774, 19.919], [6.825, 0.968, 21.075], [5.131, 8.95, 19.724], [4.852, 2.761, 14.681], [11.037, 0.104, 16.436], [3.079, 7.741, 15.73], [4.991, 9.272, 17.73], [9.887, 7.303, 13.523], [2.36, 3.86, 12.851], [7.276, 10.143, 16.123], [1.774, 3.843, 17.097], [6.616, 4.673, 19.255], [6.504, 6.498, 16.918], [8.615, 3.056, 18.121], [1.417, 8.171, 18.011]]}, "run_times": ["melt and quench of 2 cells with the learned potential PET-MAD, 64 runs (156 atoms): 2,062 to 5,764 s each on 4 vCPUs (AMD EPYC, Intel Xeon).", "r²SCAN relaxation, 125 runs (156 atoms): 145 to 1,074 s each on 16 vCPUs (AMD EPYC, Intel Xeon).", "HSE06 single point, 4 runs (156 atoms): 440 to 993 s each on 16 vCPUs (AMD EPYC, Intel Xeon)."]}